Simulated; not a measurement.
{"formula": "Ba3AgSi2O8", "space_group": "C2/m", "property": "relaxed structure and formation energy", "method": {"name": "r²SCAN", "program": "dft", "known_error": "On oxides and halides in our tests, it missed measured formation enthalpies by 0.07 eV per atom and volumes by 1% on average. Its competing phases and elements may have used any of our builds. Put on one zero, their energies agreed within 0.13 meV per atom in nine of ten, but about one magnetic run in fifty ended in another state."}, "notes": ["A learned potential took the relaxation's first steps, and DFT finished it. No distortion of lower symmetry was looked for, except any that an order of spins or orbitals brings, so the crystal may be unstable against one.", "The hull is built from a list of measured and predicted phases of these elements, in the same method. Most of those were relaxed by a learned potential and then loosely by DFT, which in a few left the potential's cell as it was.", "In our tests the cohesive energies of 22 transition metals missed by 0.4 eV per atom on average, and a compound carries its elements' errors in proportion.", "A label such as Ba1 counts that element's sites, in the structure's order.", "Our list of phases has no other structure of this formula, so none was compared.", "Its gap is called direct or indirect in the zone of the magnetic cell, which is twice as large as the crystal's primitive cell and folds its bands.", "r²SCAN can choose the wrong magnetic order, or give one to a crystal that really has none."], "caution": "Some of these results are doubtful; see the notes after them.", "values": {"formation_energy_eV_per_atom": -2.748, "energy_above_hull_meV_per_atom": 65, "cohesive_energy_eV_per_atom": 5.68, "band_gap_eV": 0.5, "gap_is_direct": false, "least_direct_gap_eV": 0.58, "density_g_per_cm3": 5.54, "volume_Å3_per_atom": 15.07, "magnetic_order": "antiferromagnetic", "kind_of_order_is_decided_in_this_method": true, "net_moment_μB_per_formula_unit": 0.0, "dimensions_of_bonding": 3, "is_polar": false, "nearest_neighbours_Å": {"Si–O": 1.6, "Ag–O": 2.13, "Ba–O": 2.5}, "neighbours": {"Ag": "6 O (2 at 2.13 and 4 at 2.41 Å, the nearest two 180° apart) [AgO₆ octahedron, uneven bonds, angles 83 to 97°]", "Ba1": "12 O at 2.77 to 3.36 Å", "Ba2": "9 O (1 at 2.50 and 8 at 2.81 to 3.04 Å) [1 more O at 3.34 Å]", "Si": "4 O (1 at 1.60, 2 at 1.64 and 1 at 1.66 Å) [SiO₄ tetrahedron]", "O1": "1 Si at 1.66 Å, 1 Ag at 2.13 Å (Si–O–Ag 154°) and 3 Ba (1 at 2.77 and 2 at 2.93 Å)", "O2": "1 Si at 1.60 Å and 4 Ba (1 at 2.50, 1 at 3.21 and 2 at 3.36 Å)", "O3": "1 Si at 1.64 Å, 1 Ag at 2.41 Å (Si–O–Ag 164°) and 4 Ba at 2.81 to 3.04 Å"}, "shortest_distances_of_other_pairs_Å": {"Ba–Si": 3.33, "Ag–Ba": 3.51, "Ag–Si": 3.7, "Ba–Ba": 3.9}, "lowest_mixture_of_other_formulas": [{"formula": "BaSiO3", "space_group": "C2/c", "share_of_atoms": 0.446, "formation_energy_eV_per_atom": -3.243, "structure_is_from": "the Materials Project"}, {"formula": "Ba2SiO4", "space_group": "Pnma", "share_of_atoms": 0.375, "formation_energy_eV_per_atom": -3.263, "structure_is_from": "the Materials Project"}, {"formula": "BaAg2O4", "space_group": "I4_1/a", "share_of_atoms": 0.125, "formation_energy_eV_per_atom": -1.074, "structure_is_by_analogy": true}, {"formula": "Ag2O", "space_group": "Pn-3m", "share_of_atoms": 0.054, "formation_energy_eV_per_atom": -0.148, "structure_is_from": "the Materials Project"}], "energy_above_that_mixture_meV_per_atom": 65}, "structure": {"cell": {"a": 9.765, "b": 5.83, "c": 7.423, "beta": 93.25}, "sites": [["Ag", "2a", 0, 0, 0], ["Ba", "2c", 0, 0, 0.5], ["Ba", "4i", 0.3389, 0, 0.8323], ["Si", "4i", 0.3257, 0, 0.2794], ["O", "4i", 0.162, 0, 0.205], ["O", "4i", 0.3289, 0, 0.4956], ["O", "8j", 0.1015, 0.2727, 0.803]], "relaxed_in": "r²SCAN", "before_relaxation": {"source": "a calculated one from the Alexandria database", "space_group": "P-3m1", "cell": {"a": 5.814, "c": 7.54}, "sites": [["Ag", "1a", 0, 0, 0], ["Ba", "1b", 0, 0, 0.5], ["Ba", "2d", "1/3", "2/3", 0.1675], ["Si", "2d", "1/3", "2/3", 0.7195], ["O", "2d", "1/3", "2/3", 0.5041], ["O", "6i", 0.1789, 0.8211, 0.7963]]}}, "notes_on_the_results": {"notes": ["In a separate calculation of its elastic constants at 0 K, a strain lowered the structure's energy, so it came out mechanically unstable. These values are for it undistorted.", "The crystal's relaxation began in space group P-3m1 with 14 atoms in the primitive cell, and didn't keep that symmetry.", "Through its 6 O, Ag shares faces with 6 Ba, edges with 2 Ba, and corners with 6 Si. Through its 12 O, Ba1 shares faces with 2 Ag and 6 Ba, edges with 6 Ba and 6 Si, and corners with 4 Ba. Through its 9 O, Ba2 shares faces with 2 Ag and 4 Ba, edges with 1 Ag, 2 Ba and 4 Si, and corners with 8 Ba and 1 Si. Through its 4 O, Si shares edges with 7 Ba, and corners with 3 Ag and 1 Ba.", "The formation energy is relative to fcc Ag, bcc Ba, diamond Si and O₂ molecules.", "The starting structure's symmetry leaves electrons in a partly filled degenerate level, so strains that split it were tried too, and led to this state.", "Without a U, the gap in r²SCAN of a compound with moments on an open d shell can be several times too narrow."]}, "run_times": {"relaxation_and_ground_state": ["The learned potential PET-MAD, first guess at the structure, which DFT may not use (14 atoms): 12 s on 4 vCPUs (AMD EPYC).", "r²SCAN single point, 6 runs (14 atoms): from 10 s (144 k-points, light settings) to 18 s (90 k-points, spin-polarised, light settings) on 4 vCPUs (AMD EPYC), summing to 83 s.", "r²SCAN single point, 16 runs (spin-polarised): from 7 s (14 atoms, 100 k-points, light settings) to 43 s (56 atoms, 60 k-points, light settings) on 16 vCPUs, summing to 3.6 min.", "r²SCAN relaxation, 2 runs (14 atoms, spin-polarised): 15 s (240 k-points, 5 steps) and 41 s (180 k-points, 13 steps) on 16 vCPUs (AMD EPYC).", "r²SCAN single point with band energies, 3 runs (28 atoms, 96 k-points, spin-polarised): from 22 s (bands at 19 k-points) to 66 s (bands at 119 k-points) on 16 vCPUs, summing to 1.9 min.", "Together these used 1.8 vCPU-hours."]}}